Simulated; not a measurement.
{"property": "binding of a point defect to a dislocation", "host": "GaP", "host_structure": "zinc-blende", "dislocation": "Lomer edge dislocation", "burgers_vector": "1/2⟨110⟩, 3.86 Å long", "line": "⟨110⟩", "glide_plane": "{001}", "core": "P core", "form": "5/7 ring (rings as seen along the line)", "defect": "Si in place of Ga", "series": ["Substitutes for Ga, and its vacancy, at the Lomer edge dislocation (P core) in GaP, by defect", "Si in place of Ga at the dislocations of GaP, by dislocation"], "definition": "The defect's energy in the perfect crystal less that at its best place found at the core, each over the same cell without it, so that a positive value means attraction. The defect is defined by the atoms added and removed, and may take any shape. The main value has the Fermi level at the middle of each method's own gap, and on each side the charge that HSE06 makes stable there, among those found. The cores' own bands keep their filling.", "cell": "A periodic cell of 560 atoms, 15.4 Å long along the line, has two straight dislocations of opposite sign. Each lies 19 Å from the nearest other, and the cell was strained to cancel its mean stress, except along the line. The two cores are chemically unlike, and can carry opposite charges, which shifts each one's electrostatic potential. One dislocation takes the defect.", "method": "Plane-wave PAW DFT in our DFT code, at 0 K, with no vibrations or spin–orbit coupling. Every run has a cutoff of 330 eV (the middle of its fade, and below the program's default for many elements) and Gaussian smearing of 0.01 eV. r²SCAN relaxed the structures, at its own lattice. The values in HSE06 and a dielectric-dependent r²SCAN hybrid (10.7% exact exchange, which is 1/ε∞ in r²SCAN) are single points on those. Each supercell's energy follows our DFT code's search for lower electronic states, magnetic ones included. The reference is a perfect supercell of 576 atoms with the same length along the line. Forces are under 0.02 eV/Å, at the k-point (¼, ¼, ¼). Charged cells have Kumagai and Oba's correction, with r²SCAN's static permittivity (a mean of 11.4), and the two cells are aligned by the potential at the atoms farthest from the cores. A charge counts only where our own test finds its carriers bound to the defect, and not spread through the cell or along a core. A carrier that only a hybrid's own relaxation would trap is missed.", "search": "At the core the learned potential PET-MAD made 56 relaxations, from unlike sites and from random leaps. At each charge of the main search another learned potential relaxed 35 starts. DFT relaxed 28 structures: the lowest of those and some sites picked for their strain or bonding, and at other charges its own lowest and some with a bond opened. The perfect crystal was searched likewise, with 7 in DFT.", "known_errors": "This kind of calculation missed its small check against measurements. In Si, r²SCAN binds neutral O 44% and neutral B 90% more strongly than measured, and neutral Au 53% more weakly, though measurements average over sites. A weaker check of sites, mostly against images of nitride alloys, passed with 9 of 10: in eight cases in GaN, AlN and diamond (four from one experiment) r²SCAN puts the solute on the observed side of the core, as its size alone would, and in GaN it picks the dislocation that gathers more Al, but not the one that gathers more Mg. Binding energies in other hosts, and the charge levels, are unchecked. In 15 repeats, a cell with 1.8 times the atoms changed r²SCAN's binding by 0.025 eV (3%) on average, and by up to 0.08 eV (20%) for a charged dopant in GaAs. In 5, a longer line changed it by 0.016 eV (1%) on average. In 29 random cases, two searches from different seeds, one twice as wide and neither with exchanges of atoms, gave main values within 0.05 eV in 25. For a vacancy and an interstitial in SiC they differed by 0.6 and 0.7 eV (19 and 66%). In 6 cases the energy at some charge differed by over 0.1 eV, so the other charges and the levels are less sure. On 67 bindings in 14 semiconductors, r²SCAN in VASP differed by 0.024 eV (2%) on average, and at most by 0.18 eV (43%), for Cu in InP. That leaves out five in which VASP ended in another spin state, and those in which it gave no value. In 58 tests of r²SCAN, PBEsol and RPBE on small cells, these settings gave forces within 0.5% of those at 600 eV with the default cores.", "doubts": ["A charged defect's binding here includes the electrostatic potential of a charged line, which depends on the distance to the other core, and in a real crystal on its screening.", "Some of these results are doubtful; see the notes after them."], "charge": {"at_the_core": 1, "in_the_perfect_crystal": 1}, "binding_energy_eV": {"r²SCAN": 0.27, "HSE06": 0.3, "dielectric-dependent r²SCAN hybrid": 0.28}, "by_charge": {"+1": {"r²SCAN at the core": "4 P at 2.21–2.23 Å, 0.0 μB", "r²SCAN in the perfect crystal": "4 P at 2.29 Å, 0.0 μB", "binding_eV": {"r²SCAN": 0.27, "HSE06": 0.3}}, "0": {"r²SCAN at the core": "4 P at 2.22–2.32 Å, 1.0 μB, but not stable while the clean core is neutral, so the core itself may hold these carriers", "r²SCAN in the perfect crystal": "leaves electrons in a band"}, "−1": {"r²SCAN at the core": "3 P at 2.30–2.33 Å, 0.0 μB, but not stable while the clean core is neutral, so the core itself may hold these carriers", "r²SCAN in the perfect crystal": "3 P at 2.28 Å, 0.0 μB, and metastable, as freeing carriers to a band gains 0.39 eV"}, "−2": {"r²SCAN at the core": "4 P at 2.24–2.30 Å, 1.0 μB, but not stable while the clean core is neutral, so the core itself may hold these carriers", "r²SCAN in the perfect crystal": "not calculated"}, "−3": {"r²SCAN at the core": "4 P at 2.24–2.28 Å, 0.0 μB, but not stable while the clean core is neutral, so the core itself may hold these carriers", "r²SCAN in the perfect crystal": "leaves electrons in a band"}}, "charge_levels": {"about": "Transitions between the charges that count, in eV above the perfect crystal's valence edge, so with no shallow, hydrogen-like ones. HSE06 has only the charges that r²SCAN makes stable in or near its gap, at the core or in the crystal. The core's are given only within the window in which the clean core stays neutral, as judged by the clean array's bands and by opening a bond to trap two carriers.", "r²SCAN": {"crystal's_gap": 1.85, "in_the_perfect_crystal": "none found", "window": [0.34, 1.14], "at_the_core": "none found", "binding_eV_with_the_Fermi_level_at_the_window's_ends": [0.27, 0.27]}, "HSE06": {"crystal's_gap": 2.23, "in_the_perfect_crystal": "none found", "window": [0.37, 1.59], "at_the_core": "none found", "binding_eV_with_the_Fermi_level_at_the_window's_ends": [0.3, 0.3]}}, "by_place": {"about": "r²SCAN's binding at each unlike place that it relaxed, with the charge +1 there and in the perfect crystal. ", "columns": ["x from the core's middle (Å)", "y", "the clean site's volume (% over the crystal's)", "nearest atoms", "binding (eV)"], "rows": [[0.0, 5.1, -8.8, "4 P at 2.21–2.23 Å", 0.27], [9.4, 7.3, 0.0, "4 P at 2.26–2.30 Å", 0.0, "between the dislocations"], [-8.9, 1.8, 1.0, "4 P at 2.23–2.37 Å", -0.05], [-1.6, 2.3, -6.3, "4 P at 2.18–2.31 Å", -0.08], [2.6, -0.8, 7.6, "4 P at 2.29–2.41 Å", -0.69], [0.0, -3.5, 18.0, "4 P at 2.32–2.45 Å", -0.99], [1.4, -0.9, 7.6, "4 P at 2.22–2.65 Å"]]}, "structures_in_r²SCAN": {"about": "Of the main states. Atoms are given in Å from the guest, with z along the line, and at the core y normal to {001}. The crystal's nearest neighbours are 2.36 Å apart. A Löwdin charge depends on its basis, and suits only a comparison of the two places.", "clean_core": {"period_ang": 3.86, "in_7.71_ang_of_line": {"rings_of_3_4_5_or_7_atoms": {"5": 4, "7": 4}, "atoms_without_their_four_usual_neighbours": {"P bonded to 3 Ga and 1 P": 4}}, "shortest_and_longest_bonds_ang": {"Ga–P": [2.26, 2.55], "P–P": [2.24, 2.24]}, "least_and_greatest_bond_angle_deg": [94, 128]}, "at_the_core": {"ang_from_the_core's_middle": 5.1, "side": "the extra half-plane's (compressed)", "clean_site's_Voronoi_volume_percent_over_the_crystal's": -8.8, "clean_site's_neighbours": {"P": 4}, "electron's_potential_energy_at_the_clean_site_over_the_far_atoms'_eV": -0.02, "nearest_atoms": "4 P at 2.21–2.23 Å", "ang_off_its_site": 0.02, "host_atoms_that_moved_over_0.3_bonds": 0, "Lowdin_charge_e": 0.49, "moment_added_to_the_cell_muB": 0.0, "charge_correction_eV": 0.07, "atoms": ["Si 0.00 0.00 0.00", "P -1.87 1.19 0.00", "P 1.87 1.19 0.00", "P 0.00 -1.20 -1.87", "P 0.00 -1.20 1.87", "Ga -3.68 -0.28 0.00", "Ga 3.68 -0.27 0.00", "Ga -1.92 2.51 -1.94", "Ga -1.92 2.51 1.94", "Ga 1.92 2.51 -1.94", "Ga 1.92 2.51 1.94", "Ga 1.66 -2.78 -1.90", "Ga -1.66 -2.78 1.90", "Ga -1.66 -2.78 -1.90", "Ga 1.66 -2.78 1.91", "Ga 0.00 0.05 3.85", "Ga 0.00 0.04 -3.85", "P 1.12 -4.07 0.00", "P -1.12 -4.07 0.00", "P 0.00 3.77 -1.93", "P 0.00 3.77 1.93"]}, "in_the_perfect_crystal": {"nearest_atoms": "4 P at 2.29 Å", "ang_off_its_site": 0.0, "host_atoms_that_moved_over_0.3_bonds": 0, "Lowdin_charge_e": 0.47, "moment_added_to_the_cell_muB": 0.0, "charge_correction_eV": 0.07, "atoms": ["Si 0.00 0.00 0.00", "P -2.15 -0.76 0.00", "P 0.00 2.29 0.00", "P 1.08 -0.76 1.87", "P 1.08 -0.76 -1.87", "Ga -1.12 3.13 1.95", "Ga -3.33 0.02 -1.95", "Ga -3.33 0.02 1.95", "Ga 3.35 0.02 1.91", "Ga -1.12 3.13 -1.95", "Ga 1.10 -3.16 -1.91", "Ga 2.25 3.13 0.00", "Ga 1.10 -3.16 1.91", "Ga 3.35 0.02 -1.91", "Ga -2.20 -3.17 0.00", "Ga -0.02 0.02 3.86", "Ga -0.02 0.02 -3.86"]}}, "notes_on_the_results": {"doubts": ["So whatever happens over about 5 Å from a core may owe more to the cell than to a lone dislocation."]}, "run_times": ["r²SCAN relaxation of the host alone in the dipole's cell, with a search for lower electronic states, in our DFT code (560 atoms): 37 s on one H200.", "a search of a defect's sites and shapes, with the learned potential PET-MAD, 2 runs (560 to 576 atoms): 246 to 323 s each on 16 vCPUs (AMD EPYC, Intel Xeon).", "r²SCAN relaxation of the defect in the dipole's cell, with a search for lower electronic states, in our DFT code, 28 runs (560 atoms): 40 to 102 s each on one H100.", "relaxations with a learned potential, and not DFT, 9 runs (560 to 576 atoms): 5 to 9 s each on one shared H100.", "r²SCAN relaxation of the host after the guest has left, in the dipole's cell, with a search for lower electronic states, in our DFT code, 2 runs (560 atoms): 43 to 51 s each on one H100.", "HSE06 single point of the defect in the dipole's cell, with a search for lower electronic states, in our DFT code, 4 runs (560 atoms): 83 to 109 s each on one H100.", "HSE06 single point of the host alone in the dipole's cell, with a search for lower electronic states, in our DFT code (560 atoms): 84 s on one H200.", "r²SCAN relaxation of carriers that the clean core traps, in the dipole's cell, with a search for lower electronic states, in our DFT code, 2 runs (560 atoms): 68 to 69 s each on one H200.", "dielectric-dependent r²SCAN hybrid single point of the defect in the dipole's cell, with a search for lower electronic states, in our DFT code (560 atoms): 111 s on one H100.", "dielectric-dependent r²SCAN hybrid single point of the host alone in the dipole's cell, with a search for lower electronic states, in our DFT code (560 atoms): 104 s on one H200.", "r²SCAN relaxation of the host alone in the perfect supercell, with a search for lower electronic states, in our DFT code (576 atoms): 35 s on one H200.", "r²SCAN relaxation of the defect in the perfect supercell, with a search for lower electronic states, in our DFT code, 7 runs (576 atoms): 42 to 114 s each on one H100.", "HSE06 single point of the defect in the perfect supercell, with a search for lower electronic states, in our DFT code, 2 runs (576 atoms): 91 to 101 s each on one H100.", "HSE06 single point of the host alone in the perfect supercell, with a search for lower electronic states, in our DFT code (576 atoms): 79 s on one H200.", "dielectric-dependent r²SCAN hybrid single point of the defect in the perfect supercell, with a search for lower electronic states, in our DFT code (576 atoms): 126 s on one H100.", "dielectric-dependent r²SCAN hybrid single point of the host alone in the perfect supercell, with a search for lower electronic states, in our DFT code (576 atoms): 112 s on one H200."]}